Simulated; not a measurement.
{"material": "amorphous Ge₁₇Se₈₃", "family": "selector and phase-change alloys", "design": {"base": "Se", "second": "Ge", "second_percent": 17, "third": null, "third_percent": 0, "fourth": null, "fourth_percent": 0}, "nominal_atomic_percent": {"Ge": 17.0, "Se": 83.0}, "method": "One cell of this glass, which learned potentials quenched from the melt and DFT then relaxed. One cell's values scatter about the glass's. The melts were cooled under a load, which was chosen to bring six trial glasses near their measured densities. So fast a quench leaves more disorder than a real glass has, and the composition may really crystallise or unmix. VASP then calculated the cells in r²SCAN+rVV10 at one k-point, without spin. A cell counts as relaxed if no force is over 0.15 eV/Å. A learned potential proposes how the ions follow a strain or a field, and directions in which it slides are pinned. That can leave one cell's modulus a fifth too high. The moduli are Voigt's averages, an upper bound. Neighbours are counted within 0.4 Å of the sum of their covalent radii but not across four-membered rings, and their means are over the atoms. The mean bond length averages each kind of bond's median. The formation energy is from the elements' crystals and molecules, whose runs had their own cutoff and k-meshes, with no correction. The electrons' responses are plain r²SCAN's. The spectrum is of independent electrons on a finer mesh, with the empty bands raised by HSE06's shift. Tauc's line is fitted where α is 100,000 to 400,000 per cm. The index is at 1550 nm, from that spectrum alone. The index leaves out the defects' absorption, below the Tauc gap or under 0.25 eV in r²SCAN. A nearly gapless cell's index can be a fifth from the others'.", "check_against_measurements": {"summary": "Against measurements on chalcogenide films and glasses, this method's mean error, and its root-mean-square error in a change, were: density 3% low and 4% (32 cases, and 1 with no value); Young's modulus 14% low and 20% (32 cases); index 7% high and 11% (18 cases); dielectric constant κ 4% high and 24% (8 cases, and 2 with no value); Tauc gap 22% low and 29% (27 cases). Over amorphous materials of all sorts, they were 1% high and 2% for 50 bond lengths, and 1% high and 13% for 53 coordination numbers. Between like materials the Tauc gap did no better than predicting no change. There were too few cases to judge dielectric constant κ. No formation energy or thermal conductivity was compared.", "properties": {"density": {"bar": "met", "least_change_taken_as_resolved": "10%"}, "Young's modulus": {"bar": "missed, with an error in a change of 20%, against a bar of 13% and 44% for predicting no change", "least_change_taken_as_resolved": "22%"}, "refractive index": {"bar": "missed, with an error in a change of 11%, against a bar of 3.5% and 22% for predicting no change", "least_change_taken_as_resolved": "13%"}, "mean bond length": {"bar": "missed, with an error in a change of 2.7% among films, against a bar of 2% and 22% for predicting no change", "least_change_taken_as_resolved": "4%"}, "mean coordination number": {"bar": "missed, with an error in a change of 13% (15% among films), against a bar of 10% and 69% for predicting no change", "least_change_taken_as_resolved": "17%"}}, "failed": {"Tauc gap, between like materials": "an error in a change of 29%, against a bar of 9% and 24% for predicting no change"}}, "atoms_in_the_cell": {"Ge": 17, "Se": 83}, "density_g_per_cm3": 4.188, "youngs_modulus_gpa": 12.552, "mean_coordination": 2.34, "mean_bond_length_angstrom": 2.374, "formation_energy_ev_per_atom": -0.069, "bulk_modulus_gpa": 11.748, "shear_modulus_gpa": 4.747, "failures": [], "structure_from_the_learned_potential": {"cubic_cell_side_angstrom": 14.565, "positions_angstrom": {"Ge": [[0.479, 8.029, 2.186], [3.245, 1.899, 1.282], [13.946, 4.058, 6.621], [12.686, 4.63, 9.786], [2.818, 10.012, 8.214], [5.325, 0.137, 3.627], [14.421, 10.674, 6.867], [0.238, 5.482, 14.538], [9.741, 9.845, 10.528], [12.054, 1.165, 1.957], [11.751, 0.147, 12.9], [13.374, 14.037, 5.912], [5.795, 1.728, 6.656], [4.869, 7.397, 9.207], [10.091, 12.99, 0.739], [5.507, 3.192, 14.238], [9.437, 8.723, 13.378]], "Se": [[2.057, 10.308, 0.369], [11.087, 9.407, 0.393], [8.186, 7.262, 8.497], [11.253, 0.511, 6.318], [6.157, 6.808, 5.868], [1.85, 7.146, 0.451], [1.951, 10.581, 11.715], [9.679, 10.807, 1.653], [9.425, 5.743, 2.743], [10.505, 7.784, 11.454], [8.227, 5.3, 13.148], [13.115, 0.024, 10.932], [6.213, 13.116, 2.103], [11.193, 9.426, 6.451], [4.154, 2.474, 8.232], [14.155, 0.063, 2.485], [2.171, 11.724, 9.716], [5.225, 6.598, 3.74], [5.124, 12.194, 12.88], [4.186, 10.138, 12.405], [11.674, 5.905, 8.039], [14.144, 9.164, 8.72], [0.11, 3.697, 8.856], [13.463, 12.834, 3.862], [8.021, 1.56, 7.447], [1.561, 7.966, 8.282], [9.552, 14.495, 11.972], [7.867, 3.544, 0.03], [9.027, 6.772, 4.896], [8.422, 10.608, 12.348], [7.041, 11.45, 3.625], [3.755, 0.375, 9.167], [6.301, 12.761, 10.855], [8.441, 14.184, 14.017], [6.839, 6.881, 10.408], [11.485, 11.359, 9.984], [6.811, 1.948, 3.366], [10.221, 14.404, 2.655], [12.01, 3.072, 3.42], [1.766, 8.222, 4.17], [4.654, 6.132, 12.442], [2.663, 12.526, 0.792], [9.625, 9.04, 4.782], [1.157, 13.726, 14.056], [1.004, 2.007, 0.458], [0.637, 2.692, 5.156], [4.387, 6.026, 7.343], [5.718, 0.383, 10.566], [5.629, 3.29, 4.875], [8.415, 3.82, 7.962], [9.694, 3.548, 3.396], [4.901, 0.893, 14.46], [3.135, 6.864, 10.795], [4.645, 8.737, 2.956], [11.562, 3.992, 6.666], [0.747, 0.75, 6.452], [3.051, 0.693, 3.303], [9.039, 3.873, 10.226], [14.259, 6.233, 5.782], [7.725, 7.347, 14.308], [6.751, 9.576, 2.274], [4.09, 4.118, 1.336], [5.116, 9.639, 8.416], [10.095, 13.059, 6.707], [5.356, 14.057, 5.908], [9.932, 12.9, 9.04], [0.459, 1.272, 11.529], [13.677, 12.684, 7.82], [0.427, 3.915, 1.731], [12.646, 6.482, 0.183], [11.153, 2.868, 10.398], [14.528, 10.231, 1.517], [11.967, 2.075, 14.299], [2.179, 14.357, 11.938], [2.11, 11.017, 6.172], [13.465, 6.17, 11.469], [4.776, 3.779, 12.055], [1.808, 5.961, 4.69], [12.089, 12.714, 14.102], [13.141, 9.817, 5.072], [8.576, 9.581, 8.447], [13.075, 6.707, 2.504], [0.609, 4.746, 12.322]]}}, "structure_relaxed_by_dft": {"cubic_cell_side_angstrom": 14.562, "positions_angstrom": {"Ge": [[0.436, 8.026, 2.147], [3.267, 1.92, 1.178], [13.927, 4.033, 6.629], [12.599, 4.599, 9.769], [2.755, 9.969, 8.221], [5.337, 0.186, 3.57], [14.364, 10.618, 6.861], [0.17, 5.458, 14.524], [9.734, 9.935, 10.599], [12.108, 1.13, 1.967], [11.787, 0.163, 12.89], [13.343, 13.978, 5.869], [5.759, 1.802, 6.595], [4.851, 7.415, 9.232], [10.141, 12.978, 0.74], [5.561, 3.199, 14.145], [9.464, 8.744, 13.438]], "Se": [[2.079, 10.266, 0.403], [11.143, 9.385, 0.454], [8.269, 7.463, 8.473], [11.203, 0.448, 6.249], [6.03, 6.809, 5.908], [1.777, 7.166, 0.376], [1.993, 10.564, 11.755], [9.758, 10.8, 1.706], [9.356, 5.631, 2.769], [10.413, 7.802, 11.438], [8.267, 5.376, 13.141], [13.149, 0.096, 10.913], [6.29, 13.117, 2.119], [11.118, 9.462, 6.382], [4.203, 2.49, 8.279], [14.202, 0.042, 2.507], [2.143, 11.695, 9.728], [5.206, 6.585, 3.738], [5.089, 12.255, 12.937], [4.233, 10.161, 12.416], [11.597, 5.868, 8.006], [14.087, 9.143, 8.742], [0.04, 3.649, 8.892], [13.486, 12.764, 3.828], [8.03, 1.662, 7.276], [1.508, 7.926, 8.318], [9.573, 14.47, 11.987], [7.911, 3.579, 14.553], [8.994, 6.662, 4.916], [8.495, 10.694, 12.494], [6.985, 11.467, 3.71], [3.937, 0.363, 9.196], [6.35, 12.742, 10.924], [8.501, 14.243, 14.053], [6.894, 6.907, 10.334], [11.524, 11.4, 10.048], [6.736, 2.073, 3.287], [10.277, 14.372, 2.674], [12.053, 3.015, 3.455], [1.746, 8.172, 4.132], [4.817, 6.136, 12.421], [2.719, 12.477, 0.876], [9.502, 8.954, 4.798], [1.27, 13.71, 14.109], [1.007, 2.029, 0.391], [0.648, 2.682, 5.17], [4.248, 6.069, 7.374], [5.933, 0.394, 10.564], [5.476, 3.341, 4.8], [8.385, 3.895, 7.918], [9.718, 3.444, 3.421], [4.976, 0.901, 14.405], [3.187, 6.91, 10.901], [4.629, 8.709, 2.895], [11.539, 3.951, 6.632], [0.697, 0.707, 6.441], [3.053, 0.734, 3.216], [8.948, 3.836, 10.198], [14.218, 6.232, 5.825], [7.74, 7.373, 14.381], [6.765, 9.58, 2.344], [4.055, 4.175, 1.155], [5.071, 9.652, 8.429], [10.076, 13.024, 6.749], [5.392, 14.108, 5.857], [9.983, 12.963, 9.114], [0.565, 1.221, 11.562], [13.621, 12.648, 7.806], [0.52, 3.916, 1.725], [12.551, 6.383, 0.212], [11.06, 2.822, 10.358], [14.5, 10.246, 1.497], [11.994, 2.065, 14.308], [2.25, 14.256, 11.944], [2.05, 10.974, 6.166], [13.356, 6.11, 11.495], [4.985, 3.81, 11.919], [1.741, 5.914, 4.683], [12.141, 12.722, 14.097], [13.089, 9.791, 5.031], [8.471, 9.797, 8.562], [13.065, 6.679, 2.524], [0.517, 4.676, 12.31]]}}, "run_times": ["melt and quench on a learned NEP in LAMMPS, and an anneal on PET-MAD-S 1.6, 6 runs (100 atoms): 714 to 1,225 s each on 4 vCPUs (AMD EPYC, Intel Xeon).", "r²SCAN+rVV10 relaxation in VASP, 6 runs (100 atoms): 388 to 1,290 s each on 16 vCPUs (AMD EPYC, Intel Xeon).", "r²SCAN response to a field in VASP, 4 runs (100 atoms): 1,010 to 2,191 s each on 16 vCPUs (AMD EPYC, Intel Xeon).", "r²SCAN+rVV10 force constants in VASP, 4 runs (100 atoms): 502 to 687 s each on 16 vCPUs (AMD EPYC, Intel Xeon).", "r²SCAN+rVV10 elastic constants in VASP, 6 runs (100 atoms): 728 to 1,919 s each on 16 vCPUs (AMD EPYC, Intel Xeon).", "HSE06 levels in VASP, 4 runs (100 atoms): 165 to 263 s each on 16 vCPUs (AMD EPYC, Intel Xeon).", "r²SCAN optical spectrum in VASP, 4 runs (100 atoms): 446 to 645 s each on 16 vCPUs (AMD EPYC, Intel Xeon)."]}